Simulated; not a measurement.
{"material": "amorphous In₅₄Zn₄₆ oxide", "nominal_atomic_percent": {"In": 23.79, "O": 55.95, "Zn": 20.26}, "how_its_cells_were_made": "The learned potential PET-MAD-S 1.6 cooled 6 melts of about 101 atoms (starting temperature 3000 to 3300 K) at 66 to 650 K/ps, with its pressure corrected to DFT's, to 45% of their starting temperature, and then to 300 K in a few ps. VASP, in r²SCAN+rVV10 without spin, then relaxed each glass's atoms and volume at 0 K. Springs kept the hot anions from pairing. So fast a quench leaves more disorder than a real glass has, and the composition may really crystallise or unmix.", "cell": "Number 3 of 6. One cell's values scatter about the glass's.", "atoms_in_the_cell": {"In": 24, "O": 56, "Zn": 20}, "structure": {"method": "A learned potential's quench, last relaxed in r²SCAN+rVV10 by our DFT code.", "cubic_cell_side_angstrom": 10.852, "positions_angstrom": {"In": [[0.4, 10.45, 1.99], [9.93, 6.02, 7.41], [1.81, 1.03, 6.16], [9.13, 8.04, 2.09], [5.87, 8.62, 1.97], [10.71, 9.5, 5.31], [6.49, 4.63, 5.21], [7.05, 9.7, 4.54], [3.03, 10.11, 4.0], [10.63, 8.3, 9.76], [1.85, 0.24, 9.32], [4.13, 7.18, 4.48], [3.76, 8.42, 9.68], [8.72, 1.68, 5.27], [1.86, 5.38, 9.18], [4.96, 1.72, 4.83], [7.91, 10.51, 7.6], [10.18, 2.69, 0.19], [5.21, 0.49, 10.11], [10.55, 2.47, 8.03], [0.93, 6.83, 4.07], [3.95, 2.95, 7.69], [7.42, 8.13, 9.68], [2.98, 4.07, 3.87]], "O": [[1.69, 9.18, 10.14], [9.43, 4.48, 1.05], [5.05, 3.62, 3.85], [2.06, 1.94, 8.09], [6.98, 10.3, 9.59], [1.02, 0.32, 4.22], [7.51, 4.98, 3.47], [10.77, 2.14, 6.0], [0.87, 3.88, 3.9], [3.78, 0.22, 5.83], [7.77, 7.86, 3.81], [9.22, 2.33, 3.39], [5.43, 2.2, 8.98], [8.95, 6.72, 9.17], [0.63, 4.51, 7.53], [1.15, 4.15, 10.73], [5.59, 7.19, 9.25], [5.8, 3.08, 6.45], [9.53, 3.65, 9.27], [2.93, 2.87, 5.72], [7.01, 4.37, 9.37], [6.38, 9.62, 6.56], [2.98, 6.67, 10.59], [3.89, 10.36, 8.77], [10.01, 6.12, 3.19], [1.91, 6.34, 2.27], [10.75, 7.26, 0.69], [8.33, 1.71, 0.45], [2.62, 5.77, 4.99], [8.35, 1.72, 7.37], [4.9, 6.74, 2.49], [1.04, 10.07, 7.02], [8.88, 10.42, 5.61], [3.85, 4.9, 8.49], [5.81, 1.59, 1.05], [10.69, 1.03, 9.6], [6.87, 1.06, 4.33], [7.38, 7.43, 0.89], [2.3, 9.58, 2.03], [9.14, 9.33, 8.78], [10.51, 7.37, 5.8], [2.25, 8.38, 4.93], [5.49, 6.32, 5.79], [8.49, 5.15, 6.13], [4.71, 9.52, 0.49], [9.8, 9.7, 0.7], [5.69, 4.56, 0.8], [3.6, 8.01, 7.52], [7.4, 10.0, 2.39], [0.82, 7.05, 8.36], [0.64, 1.66, 1.57], [3.08, 1.18, 10.79], [3.23, 3.85, 1.82], [10.65, 8.88, 3.31], [4.96, 9.09, 3.91], [3.8, 1.05, 3.14]], "Zn": [[3.62, 0.12, 1.45], [2.22, 2.7, 0.68], [0.33, 5.46, 1.32], [4.98, 3.03, 1.96], [3.61, 5.72, 1.35], [4.54, 9.73, 7.04], [6.81, 2.95, 10.75], [9.23, 4.26, 2.99], [5.36, 5.29, 9.87], [8.65, 5.11, 10.19], [7.06, 3.0, 8.02], [1.03, 3.97, 5.79], [8.69, 6.46, 4.68], [6.61, 5.76, 2.0], [8.88, 0.05, 10.35], [1.76, 8.18, 6.98], [1.8, 7.91, 1.07], [0.34, 2.09, 3.5], [7.44, 1.05, 2.16], [4.77, 6.47, 7.51]]}}, "density": {"method": "The volume that VASP's r²SCAN+rVV10 gave after the learned potential's quench.", "known_error": "It was 4% from the measured density (root mean square) in 45 oxide glasses and dense films.", "g_per_cm3": 6.44}, "thermal_conductivity": {"method": "Calculated by the harmonic theory of Allen and Feldman, in r²SCAN+rVV10 without spin, by our plane-wave PAW DFT code. That relaxed the cell's atoms again at its volume, to 0.003 eV/Å, and found its force constants by perturbation theory, at 500 eV and Γ. They were interpolated to 4×4×4 wavevectors, with the long-ranged forces of the Born charges. A mode's diffusivity sums its couplings to the others by the heat flux, and we gave that sum's delta function a Gaussian's standard deviation of 0.94 meV, which is four spacings of the lower half of the modes. The modes have Bose–Einstein statistics, and the structure is frozen at every temperature. Anharmonicity, the long free paths of sound waves, any electrons' heat and a film's interfaces are left out.", "known_error": "It usually reads low, and it failed its check on films. For about 55 bulk oxide glasses at room temperature, it gave a median 0.8 of the measured value, and 0.65 to 1.1 for eight in ten. About a quarter of those were measured as diffusivities, which we multiplied by our own heat capacities. For 19 oxide and nitride films the median was 0.8 too, but that range was 0.5 to 1.6, and it predicted the changes between one laboratory's films no better than assuming none. In–Zn and In–Ga–Zn oxides read 0.45 to 0.75, and no oxide of Hf or Zr could be checked. Other temperatures are nearly unchecked, and the cold values can be much lower still, as Si₃N₄'s was at 100 K.", "at_300_k_w_per_m_k": 0.818, "along_x_y_and_z_at_300_k_w_per_m_k": [0.775, 0.83, 0.85], "by_temperature_w_per_m_k": {"100 K": 0.473, "150 K": 0.615, "200 K": 0.711, "250 K": 0.775, "300 K": 0.818, "400 K": 0.869, "500 K": 0.896, "600 K": 0.912}}, "dielectric_response": {"method": "Perturbation theory in r²SCAN+rVV10 by our DFT code, on a shifted 2×2×2 mesh, with the ions' part from the harmonic modes at Γ. One soft mode can dominate that part in a cell.", "known_error": "These weren't themselves checked against measurements. In 356 oxide cells both constants were a median 2% above those of a method in VASP, whose static constant erred by about 25% against measured oxides. That one was 1.6 to 1.8 times too high for five of nine films with much La or Zr, and only 0.4 to 0.6 of the four highest measured constants, those of Nb₂O₅, SrTa₂O₆, LaLuO₃ and a bismuth borate.", "electronic_dielectric_constant": 4.61, "static_dielectric_constant": 17.5, "mean_born_charges_e": {"In": 3.22, "O": -2.15, "Zn": 2.15}}, "notes_on_the_results": {"remarks": ["4 of the 6 melts showed Bragg peaks at first, and ended amorphous only when cooled again, faster."]}, "run_times": ["r²SCAN+rVV10 relaxation, perturbation theory with a field and Allen–Feldman sums in our DFT code (100 atoms): 679 s on 16 vCPUs (AMD EPYC)."]}